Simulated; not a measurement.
{"formula": "MnF3", "space_group": "P4/m", "property": "orbital make-up of the electronic states", "method": {"name": "r²SCAN+U (U = 1.7 eV on Mn), with Löwdin's projections of the states", "program": "our DFT code", "known_error": "In our tests on eleven compounds of Cr to Ni, VASP's U, which acts on other orbitals than our DFT code's, gave the d states 1 to 9 points more of the valence edge, in one made the lowest empty state another band's, and moved the d states' centre up by up to 0.4 eV and the anion's p down by up to 0.6 in the five where those were compared, while another choice of orbitals often changes a share by 10 to 60% of itself."}, "notes": ["Our DFT code projects the states on free atoms' orbitals, made orthogonal by Löwdin's method, and our own script averages over energy, so counts and shares are approximate.", "A shell's centre is the mean energy of the middle 80% of its filled states, over all its element's atoms, and its marks are the means around their 10% and 90% points. Its count includes its share of the bonds, so a formally empty shell has one too.", "What a shell has below the lowest energy that is counted, as in the 2s bands of N, O and F, is left out, so its count can be short.", "Energies are from the valence-band top, and states are counted down to −12 eV. A shell may have gaps between its marks, so its centre is a mean and needn't be a level. Weight in a distant band can pull a mark far out, and the centre too.", "The U lowers the filled states of the shell that it acts on and raises the empty ones, so these figures depend on its size.", "The shares of the highest filled and the lowest empty state are means over any states that are degenerate with them. Those within 0.3 eV can differ, since a flatter band nearby can outweigh that state.", "The rest of the states lies in shells that aren't named, such as most elements' outer s, or in no orbital, as between the atoms. Most metals' empty p shells aren't projected on, so their neighbours' counts and shares take in part of that weight.", "The remaining notes are on the crystal's structure and ground state.", "In our tests on five chlorides and bromides, the gap in r²SCAN with a U was up to 1.5 eV too narrow. We have tested no fluoride, whose gap may be several eV too narrow.", "r²SCAN+U can choose the wrong magnetic order, or give one to a crystal that really has none.", "With a U, an order of the d orbitals can distort a crystal far more than it really does."], "caution": "The crystal's structure or ground state is in some doubt; see the notes after the results.", "structure": {"cell": {"a": 12.418, "c": 3.824}, "sites": [["Mn", "2e", 0, 0.5, 0], ["Mn", "4j", 0.0769, 0.2076, 0], ["Mn", "4j", 0.2923, 0.4234, 0], ["F", "2f", 0, 0.5, 0.5], ["F", "4j", 0.0032, 0.6468, 0], ["F", "4j", 0.0563, 0.8554, 0], ["F", "4j", 0.1633, 0.4938, 0], ["F", "4j", 0.2077, 0.2769, 0], ["F", "4j", 0.3609, 0.5751, 0], ["F", "4k", 0.0777, 0.2081, 0.5], ["F", "4k", 0.2915, 0.4215, 0.5]], "relaxed_in": "r²SCAN+U (U = 1.7 eV on Mn)", "starting_structure": "a calculated one from the Materials Project"}, "values": {"filled_shells": {"Mn 3d": {"electrons_per_atom": 4.7, "centre_eV": -3.99, "lower_mark_eV": -6.5, "upper_mark_eV": -1.4}, "F 2p": {"electrons_per_atom": 5.6, "centre_eV": -4.12, "lower_mark_eV": -6.3, "upper_mark_eV": -2.4}}, "shares_within_0.3_eV_of_the_valence_band_top_percent": {"Mn 3d": 57, "F 2p": 39, "the rest": 5}, "shares_within_0.3_eV_of_the_conduction_band_bottom_percent": {"Mn 3d": 74, "F 2p": 18, "the rest": 9}, "shares_of_the_highest_filled_state_percent": {"Mn 3d": 56, "F 2p": 39, "the rest": 5}, "shares_of_the_lowest_empty_state_percent": {"Mn 3d": 76, "F 2p": 15, "the rest": 10}, "other_spins_edge_below_the_valence_band_top_eV": 2.38, "other_spins_edge_above_the_conduction_band_bottom_eV": 3.06, "top_and_bottom_have_opposite_spins": false}, "ground_state": {"method": "r²SCAN+U", "program": "our DFT code", "energy_above_hull_meV_per_atom": 19, "magnetic_order": "ferromagnetic"}, "notes_on_the_results": {"notes": ["The remaining notes are on the crystal's structure and ground state.", "The crystal's relaxation began in space group P4/mbm with 40 atoms in the primitive cell, and didn't keep that symmetry.", "The crystal lies 19 meV per atom above another structure of this formula, a measured one (COD 2310706) in space group C2/c.", "The electrons with a U may settle in several states, and this is the lowest that a search found in this cell."]}, "run_times": {"this_property": ["Our DFT code, r²SCAN+U single point with density of states (40 atoms, 72 k-points, 375-point k-mesh for the density of states, spin-polarised): 3.9 min on 16 vCPUs (Intel Xeon)."]}}